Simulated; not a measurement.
{"formula": "KTmS2", "space_group": "R-3m", "property": "large polarons", "method": {"name": "r²SCAN, by Fröhlich's model and Feynman's solution of it, from the band masses, the Born charges and the vibrations at Γ", "program": "our DFT code", "known_error": "In our tests on six simple semiconductors and halides, the electrons' coupling lay within 20% of the value that follows from measurements in five (listed by Devreese, arXiv:cond-mat/0004497) and was half of it in CuCl (whose measured phonon we took from memory), and holes, edges of d or f bands and compounds of Pb, Bi or Po weren't tested; none of those tests used our PAW files with 4f in the core."}, "notes": ["With 4f held in the core, the band edges are those of the other electrons, and the real crystal may have a 4f level between them.", "Masses are in electron masses, at the polar phonons' energy from each band edge, and α is the Fröhlich coupling. The model leaves out short-range forces, which can trap a carrier whatever its α.", "Here k is in the reciprocal vectors of the cell that is given.", "The remaining notes are on the crystal's structure and ground state.", "Tm is calculated as trivalent, with its 4f electrons held in the core, so their moment and levels are left out. Its PAW file is pslibrary's, regenerated with an added f projector that was set by agreement with VASP.", "Tm's empty 4f level may really lie below the conduction band, and narrow the gap.", "The gap in r²SCAN is usually too narrow, unless a real 4f level lies inside it."], "structure": {"cell": {"a": 3.977, "c": 21.913}, "sites": [["K", "3a", 0, 0, 0], ["Tm", "3b", 0, 0, 0.5], ["S", "6c", 0, 0, 0.2333]], "relaxed_in": "r²SCAN", "starting_structure": "a measured one from the Crystallography Open Database"}, "values": {"electron_frohlich_coupling": 2.0, "electron_polaron_binding_meV": 74, "electron_polaron_mass_m_e": 0.84, "hole_frohlich_coupling": 2.32, "hole_polaron_binding_meV": 86, "hole_polaron_mass_m_e": 1.4, "mean_longitudinal_polar_phonon_meV": 36}, "ground_state": {"method": "r²SCAN", "program": "our DFT code", "energy_above_hull_meV_per_atom": 0, "magnetic_order_without_4f_moments": "none"}, "notes_on_the_results": {"notes": ["ε∞ is 4.44 and ε₀ is 10.9, and 1/ε∞ − 1/ε₀, as a mean over directions, is 0.132. The longitudinal polar modes that screen most lie at about 37 meV.", "Electrons, at the zone-boundary point k = (0, 0.5, 1): the conductivity mass is 0.54, and α uses ⟨√m⟩² = 0.60. Summed over the polar modes, α is 2.00, and with a mean phonon of 36 meV the length √(ħ/2mω) is 13.2 Å. The polaron is bound by 73.8 meV, and its mass is 0.84. With the band's anisotropy, the coupling is taken to add to the polaron's mass as α = 2.30 would in a round band. By direction and band, the masses run from about 0.32 to 1.8 or more, so one mass stands for them only roughly.", "Holes, at Γ: the conductivity mass is 0.78, and α uses ⟨√m⟩² = 0.82, over 2 bands. Summed over the polar modes, α is 2.32, and with a mean phonon of 36 meV the length √(ħ/2mω) is 11.4 Å. The polaron is bound by 85.9 meV, and its mass is 1.4. With the band's anisotropy, the coupling is taken to add to the polaron's mass as α = 2.72 would in a round band. The bands' mixing, which is left out, would make the polaron heavier. By direction and band, the masses run from about 0.26 to 2.6 or more, so one mass stands for them only roughly."]}, "run_times": {"this_property": ["Our DFT code, r²SCAN DFPT Γ-point phonons, permittivity and Born charges with their ground state (4 atoms, 108 k-points, 256-point k-mesh for the field's response in a reduced basis, 400-point k-mesh for the sum of the electric susceptibility): 2.2 min on 4 vCPUs (AMD EPYC).", "Our DFT code, r²SCAN single point with band energies, 2 runs (4 atoms, 108 k-points): 6 s (bands at 56 k-points) and 7 s (bands at 98 k-points) on 4 vCPUs (AMD EPYC).", "Together these used 9.7 vCPU-minutes."]}}